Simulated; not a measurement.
{"formula": "Tl2GeTe3", "space_group": "Pnma", "property": "relaxed structure and formation energy", "method": {"name": "r²SCAN+rVV10", "program": "our DFT code"}, "notes": ["A learned potential took the relaxation's first steps, and DFT finished it. No distortion of lower symmetry was looked for, except any that an order of spins or orbitals brings, so the crystal may be unstable against one.", "The values with spin–orbit coupling rest on a further run, with no atom moved. All the others leave it out. In our tests on six compounds, our DFT code and VASP differed by 0.01 eV per atom on average in the coupling's effect on the formation energy.", "The hull is built from a list of measured and predicted phases of these elements, in the same method. Most of those were relaxed by a learned potential and then loosely by DFT, which in a few left the potential's cell as it was.", "Without spin–orbit coupling, which lowers free atoms of Tl, Pb, Bi and Po, the cohesive energy is too high.", "A label such as Tl1 counts that element's sites, in the structure's order.", "The formation energy is relative to hcp Tl, diamond Ge and trigonal Te.", "Without spin–orbit coupling, a narrow gap in r²SCAN+rVV10 of a compound of Sb, Te, Hg or Tl can be too wide as well as too narrow.", "With spin–orbit coupling a gap in r²SCAN+rVV10 is usually too narrow, so it needn't be nearer the real one than the gap without."], "caution": "Some of these results are doubtful; see the notes after them.", "structure": {"cell": {"a": 8.357, "b": 21.627, "c": 8.59}, "sites": [["Tl", "8d", 0.1712, 0.1682, 0.0212], ["Tl", "8d", 0.2208, 0.008, 0.9539], ["Ge", "8d", 0.1676, 0.1675, 0.5114], ["Te", "4c", -0.0032, 0.25, 0.6712], ["Te", "4c", 0.3272, 0.25, 0.3413], ["Te", "8d", 0.0102, 0.09, 0.3353], ["Te", "8d", 0.1318, 0.609, 0.1878]], "relaxed_in": "r²SCAN+rVV10", "before_relaxation": {"source": "a calculated one from the Materials Project", "space_group": "Pnma", "cell": {"a": 8.557, "b": 22.008, "c": 8.774}, "sites": [["Tl", "8d", 0.1779, 0.1682, 0.0209], ["Tl", "8d", 0.2299, 0.0071, 0.9539], ["Ge", "8d", 0.1736, 0.1687, 0.5148], ["Te", "4c", 0.0026, 0.25, 0.6744], ["Te", "4c", 0.3318, 0.25, 0.3448], ["Te", "8d", 0.0148, 0.0933, 0.3385], ["Te", "8d", 0.1258, 0.61, 0.1875]]}}, "values": {"formation_energy_eV_per_atom": -0.247, "energy_above_hull_meV_per_atom": 0, "cohesive_energy_eV_per_atom": 2.96, "band_gap_eV": 0.54, "gap_is_direct": false, "least_direct_gap_eV": 0.65, "density_g_per_cm3": 7.39, "volume_Å3_per_atom": 32.34, "magnetic_order": "none", "formation_energy_with_spin_orbit_eV_per_atom": -0.207, "band_gap_with_spin_orbit_eV": 0.43, "least_direct_gap_with_spin_orbit_eV": 0.57, "dimensions_of_bonding": 3, "is_polar": false, "nearest_neighbours_Å": {"Ge–Te": 2.59, "Tl–Te": 3.25}, "neighbours": {"Tl1": "8 Te at 3.36 to 3.78 Å and 2 Tl at 3.54 Å", "Tl2": "6 Te at 3.25 to 3.86 Å and 2 Tl at 3.54 and 3.79 Å [1 more Te at 4.12 Å]", "Ge": "4 Te at 2.59 to 2.67 Å [GeTe₄ tetrahedron, angles 96 to 117°]", "Te1 and Te2": "2 Ge at 2.66 to 2.67 Å (84° apart) and 4 Tl at 3.52 to 3.78 Å", "Te3 and Te4": "1 Ge at 2.59 to 2.61 Å and 5 Tl at 3.25 to 3.86 Å"}, "shortest_distances_of_other_pairs_Å": {"Ge–Ge": 3.57, "Tl–Ge": 3.94}, "lowest_mixture_of_other_formulas": [{"formula": "Tl3GeTe3", "space_group": "P-1", "share_of_atoms": 0.583, "formation_energy_eV_per_atom": -0.284, "structure_is_from": "the Materials Project"}, {"formula": "Tl2GeTe5", "space_group": "P4/mbm", "share_of_atoms": 0.333, "formation_energy_eV_per_atom": -0.189, "structure_is_from": "the Materials Project"}, {"formula": "GeTe", "space_group": "R-3m", "share_of_atoms": 0.083, "formation_energy_eV_per_atom": -0.069, "structure_is_from": "Alexandria"}], "energy_above_that_mixture_meV_per_atom": -13}, "measured": ["Measured on Tl2GeTe3 (orthorhombic): density 7.61 g/cm³ (single crystal, calculated from lattice parameters, X-ray)."], "notes_on_the_results": {"notes": ["With a gap as narrow as this crystal's, r²SCAN+rVV10 can put the wrong valley lowest, as it does in Ge.", "Through its 8 Te, Tl1 shares faces with 2 Tl, edges with 6 Tl and 4 Ge, and corners with 9 Tl and 4 Ge. Through its 6 Te, Tl2 shares a face with 1 Tl, edges with 8 Tl and 1 Ge, and corners with 5 Tl (Tl–Te–Tl 131 to 157°) and 4 Ge. Through its 4 Te, Ge shares edges with 5 Tl and 1 Ge, and corners with 8 Tl.", "Learned potentials relaxed some other structures of this formula and put them higher, and DFT didn't calculate them, so one may still be lower. The nearest is in space group P-1, and is estimated to lie about 20 meV per atom higher.", "The relaxed crystal is itself among the listed phases, one from the Materials Project, and the Materials Project or the COD lists a sample in its space group.", "No moments survive from a start with parallel spins.", "The band gap is indirect, from Γ to a point near k = (0.3, 0.08, 0.33). The least direct gap lies at Γ. Here k is in the reciprocal axes of the conventional cell.", "Spin–orbit coupling changes the gap by at most a third, and on average narrows the direct gaps by under a third of the least one, so the bands are taken not to be inverted by it. Its band edges weren't searched for again with spin–orbit coupling, so its gap with that may be too wide."], "on_the_method": {"known_error": "On compounds with a large volume per atom in our tests, it missed measured formation enthalpies by 0.06 eV per atom and volumes by 1.7% on average. Its competing phases and elements may have used any of our builds. Put on one zero, their energies agreed within 0.13 meV per atom in nine of ten, but about one magnetic run in fifty ended in another state."}}, "run_times": {"relaxation_and_ground_state": ["The learned potential PET-MAD, first guess at the structure, which DFT may not use (48 atoms): 12 s on 4 vCPUs (AMD EPYC).", "Our DFT code, r²SCAN+rVV10 single point, 2 runs (48 atoms): 28 s (8 k-points, spin-polarised) and 29 s (12 k-points) on 16 vCPUs (Intel Xeon).", "Our DFT code, r²SCAN+rVV10 relaxation, 2 runs (48 atoms): 60 s (32 k-points, 2 steps) and 72 s (12 k-points, 9 steps) on 16 vCPUs (Intel Xeon).", "Our DFT code, r²SCAN+rVV10 single point with band energies, 3 runs (48 atoms, 18 k-points): from 42 s (bands at 15 k-points) to 61 s (bands at 37 k-points) on 16 vCPUs (Intel Xeon), summing to 2.5 min.", "Our DFT code, r²SCAN+rVV10+SOC single point with band energies (48 atoms, 12 k-points, bands at 12 k-points): 92 s on 16 vCPUs (Intel Xeon).", "Together these used 1.9 vCPU-hours."]}}